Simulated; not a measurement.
{"what": "the Hf 4f and O 1s XPS lines at a defect", "defect": "a vacancy of O", "place": "6.1 Å into the amorphous HfO₂ from interface 1, monolayer MoS₂ under amorphous HfO₂", "stack": "amorphous HfO₂ on monolayer MoS₂", "series": ["XPS lines: the O vacancy in a stack of amorphous HfO₂ on monolayer MoS₂, by its depth at interface 1, monolayer MoS₂ under amorphous HfO₂"], "model": "The clean cell has 198 atoms and is 12.7 × 11.0 Å in the plane. It repeats 6 Å of monolayer MoS₂ and 13 Å of amorphous HfO₂, with no vacuum. The periodic stack alternates unstrained monolayer MoS₂ with amorphous HfO₂, whose outermost O atoms are 11 Å apart, across van der Waals gaps. One S atom has a weak bond of 2.9 Å to an exposed Hf. The oxide's faces have 2.9 hydroxyl groups per nm². The oxide was melted and quenched alone, between flat walls, on the learned potential NEP89, and then annealed on the learned potential PET-MAD, while a restraint kept the film from polarising along the normal. This one was chosen from 8 that r²SCAN+rVV10 relaxed, by their energies, gaps, built-in fields and odd coordinations. r²SCAN+rVV10 aged it by keeping whichever of 252 local disturbances lowered it without ordering the glass further, and relaxed its atoms and its period. It is one model of many possible local structures.", "method": "XPS binding energies by ΔSCF in VASP 6.6.1, with plane waves to 420 eV and PAW potentials, in the screened hybrid HSE06, the meta-GGA r²SCAN and the GGA PBEsol, each self-consistent. A binding energy is the total energy with one core electron taken from one atom, less the ground state's, with the atoms held. The valence electrons relax about the hole. The hole is spherical and has no spin, and the other core electrons are frozen, so there are no multiplets, spin–orbit splittings, satellites or widths. The structures were relaxed beforehand in our DFT code's HSE06 with D3(BJ). The runs have the one k-point (¼, ¼, ¼). The electron leaves the cell, and the hole's periodic images are removed by this study's own solution of Komsa and Pasquarello's model, with the layers' calculated optical permittivities. That leaves a lone hole at its nearest interface, with the thick layer on each side going on for ever, and with any layer of under 8.5 Å between them as it is. No layer has free carriers. That model has 0.9 Å of vacuum on each side of the monolayer, which best fitted the calculated potential about holes in such stacks. The defect has the lowest form that a search found near its site, from starts that were built by rule or proposed by learned potentials. It's named as it was built, and its bonds show what it became. Only a few of the added and near atoms have a hole. Most near ones were picked for a bond to an added atom or for the largest change of their potential in our DFT code, so they aren't typical. Each charge has the spin that a search for lower electronic states found in our DFT code, and keeps it with the hole. Of the charges that stayed at the defect, those given are up to three that HSE06 has lowest as the Fermi level crosses the gap of monolayer MoS₂, with the one at its top, and the neutral one of a bare O vacancy. None under −4 was tried, and those over +4 only for some impurities and added protons. The defect's own images are removed by that model too, with static permittivities, and its cell is lined up with the clean stack at the far atoms. The PAW files are H, Hf_sv_GW, Mo_sv, O and S_GW. VASP's warning from BRMIX comes once, as a charged cell's run starts from neutral atoms' densities, and is harmless there. Where mixing didn't settle, a run went on by direct minimisation, and any error from FEXCP is that first try's.", "known_errors": "Against measurements, this study's HSE06 values (r²SCAN's at metals) were off on average by 0.32 eV (28.4%) in 55 shifts of atoms at interfaces or defects (with the right sign in 50 of the 51 of 0.3 eV or more), 0.33 eV (12.1%) in 16 shifts between layers (with the right sign in 16 of the 16 of 0.3 eV or more) and 0.42 eV (42% of a typical shift of 1 eV) in 38 lines counted from another element's or from a metal's Fermi level. Our marks are 25% with nine right signs in ten for each of the first two groups, and 0.5 eV for the third. By those, the first misses. Without GeO₂'s values, whose miss led us to change Ge's PAW file, the first group was 0.29 eV (26.6%) off, and the first misses. 49 more measured values have no calculated one. A measured peak's assignment to a bonding is itself often inferred, and some were measured on another shell, as Ga's and Ge's 3d. Of the shifts in the first two groups, O's 12 were 0.50 eV (32.1%) off. As a test of the frozen core, HSE06's shifts between gas molecules were set against all-electron ΔSCF in PySCF: Hf 4f was, on average over 3 shifts, 0.29 eV (21%) too large; O 1s was, on average over 15 shifts, 0.02 eV (1%) off. In r²SCAN, a cell of twice the area moved six shifts in three clean stacks by up to 0.04 eV (4% of a shift of 1 eV), and a 4 × 4 mesh of k-points by up to 0.01. A shift between two layers includes this model's interface dipole. Its error can only be judged from the band offsets, which have the functional's own error too. Over this study's defects the size checks average 0.02, 0.03 and 0.07 eV at charges 0, ±1 and ±2 (about 9, 3 and 6% of the initial-state changes), though far-reaching forms have none. At ±3 and ±4, where few have one, the correction for the defect's images averages 0.4 eV (25%). No higher charge has one, so those are the least sure. ", "notes": ["With the defect in charge +2, 10 bonds beyond the defect's own atoms have formed or broken, so the changes include a rearrangement of the stack."], "conventions": "A shift is positive where the binding energy is higher, and counts from a layer's mean line in the clean stack: Hf 4f and O 1s from that of the amorphous HfO₂. A mean line is that of the layer's regular inner atoms, with their mean initial state and the mean screening of up to three of them. A shift's initial-state part is that of the core's Kohn–Sham level in the ground state, and its final-state part is the rest, which comes from how the hole is screened. Each binding energy is calculated as a difference from the same line in a gas, and put on an absolute scale by the measured O 1s at 539.9 eV in H₂O (as given in Huang, J. Chem. Theory Comput., 20, 7990, 2024). A shift uses no measured value. The valence edge of monolayer MoS₂ is the lone sheet's, at the layer's middle in the clean stack, in each functional's own bands, and a crystal's includes spin–orbit coupling. Its distance from this cell's last filled level is our DFT code's, with r²SCAN's for PBEsol. A measurement from the Fermi level is higher by that level's height over the edge. An IAO charge is an atom's charge in our DFT code's intrinsic atomic orbitals, in HSE06, without the hole. Atoms keep their numbers in the clean stack. A depth counts from the plane that divides two layers, which an interface's own atoms can lie on either side of. Interface 1 is monolayer MoS₂ under amorphous HfO₂. Interface 2 is monolayer MoS₂ over amorphous HfO₂. Added atoms follow the last. A change is an atom's binding energy with the defect, less its own in the clean stack. Places in Å count from the defect's centre, with z across the layers.", "mean_lines_of_the_clean_stack": [{"line": "Hf 4f", "layer": "amorphous HfO₂", "inner_atoms": 26, "of_which_a_hole_counts_in_the_mean": 3, "shift_eV": "the zero", "Hf 4f binding energy from the valence edge of monolayer MoS₂, less that of gaseous HfF₄ from the vacuum, eV": {"HSE06": -10.77, "r²SCAN": -10.34, "PBEsol": -10.14}, "standard_deviation_of_their_initial_state_shifts_in_PBEsol_eV": 0.25, "slope_of_the_layer's_initial_state_shifts_along_z_in_PBEsol_eV_per_nm": 0.07, "part of the line that is screening by the other layers, in the continuum model, eV": 0.0}, {"line": "O 1s", "layer": "amorphous HfO₂", "inner_atoms": 63, "of_which_a_hole_counts_in_the_mean": 3, "shift_eV": "the zero", "O 1s binding energy from the valence edge of monolayer MoS₂, eV": {"HSE06": 528.33, "r²SCAN": 528.68, "PBEsol": 529.02}, "standard_deviation_of_their_initial_state_shifts_in_PBEsol_eV": 0.26, "slope_of_the_layer's_initial_state_shifts_along_z_in_PBEsol_eV_per_nm": 0.07, "part of the line that is screening by the other layers, in the continuum model, eV": 0.0}], "the_same_atoms_in_the_clean_stack": [{"atom": "Hf88", "place": "5.4 Å into the amorphous HfO₂ from interface 1", "bonds_angstrom": {"O176": 2.07, "O159": 2.088, "O120": 2.104, "O110": 2.122, "O100": 2.15, "O104": 2.279, "O180": 2.336}, "iao_charge": 1.54, "Hf 4f shift, eV": {"HSE06": 0.17, "r²SCAN": 0.17, "PBEsol": 0.17}, "parts_of_PBEsol's_shift_eV": {"initial_state": 0.19, "final_state": -0.02}}, {"atom": "O111", "place": "4.1 Å into the amorphous HfO₂ from interface 2", "bonds_angstrom": {"Hf78": 1.99, "Hf84": 2.083, "Hf51": 2.089}, "bond_angles_degrees": [105, 107, 147], "iao_charge": -0.74, "O 1s shift, eV": {"HSE06": -0.22, "r²SCAN": -0.23, "PBEsol": -0.21}, "parts_of_PBEsol's_shift_eV": {"initial_state": -0.29, "final_state": 0.08}}, {"atom": "O130", "place": "6.6 Å into the amorphous HfO₂ from interface 2", "bonds_angstrom": {"Hf86": 1.922, "Hf72": 1.97}, "bond_angles_degrees": [136], "iao_charge": -0.72, "O 1s shift, eV": {"HSE06": -0.54, "r²SCAN": -0.49, "PBEsol": -0.5}, "parts_of_PBEsol's_shift_eV": {"initial_state": -0.45, "final_state": -0.05}}, {"atom": "O104", "place": "6.6 Å into the amorphous HfO₂ from interface 2", "bonds_angstrom": {"Hf93": 2.13, "Hf84": 2.173, "Hf72": 2.278, "Hf88": 2.279}, "iao_charge": -0.81, "O 1s shift, eV": {"HSE06": 0.01, "r²SCAN": 0.0, "PBEsol": 0.01}, "parts_of_PBEsol's_shift_eV": {"initial_state": 0.06, "final_state": -0.05}}], "with_the_defect": [{"charge": "+2", "net_spin_moment_mu_B": 0, "Fermi levels at which our DFT code's HSE06 has it lowest of the charges that stayed at the defect, in eV over the valence edge of monolayer MoS₂ where that layer comes nearest, in a gap of 2.12 eV": [0.0, 2.12], "place": "6.1 Å into the amorphous HfO₂ from interface 1", "new_bonds_angstrom": {"Hf52–O143": 2.13, "Hf71–O104": 2.13, "Hf71–O111": 2.12, "Hf80–O147": 2.24, "Hf84–O180": 2.42, "Hf86–O106": 2.69, "Hf93–O130": 2.3}, "broken_bonds_angstrom": {"Hf49–O189": 3.44, "Hf59–O180": 3.53, "Hf65–O182": 3.19, "Hf71–O107": 3.5, "Hf71–O186": 3.18, "Hf79–O120": 3.21, "Hf81–O96": 2.86, "Hf82–O136": 3.57}, "atoms_with_a_hole": [{"atom": "Hf88", "which": "2.4 Å from the defect's centre", "place": "5.5 Å into the amorphous HfO₂ from interface 1", "bonds_angstrom": {"O120": 2.049, "O176": 2.081, "O180": 2.097, "O100": 2.12, "O110": 2.17, "O104": 2.227}, "iao_charge": 1.6, "Hf 4f shift, eV": {"HSE06": 0.99, "r²SCAN": 0.92, "PBEsol": 0.85}, "parts_of_PBEsol's_shift_eV": {"initial_state": 0.91, "final_state": -0.06}, "change_eV": {"HSE06": 0.82, "r²SCAN": 0.75, "PBEsol": 0.69}, "parts_of_PBEsol's_change_eV": {"initial_state": 0.73, "final_state": -0.04}}, {"atom": "O111", "which": "4.2 Å from the defect's centre", "place": "4.0 Å into the amorphous HfO₂ from interface 2", "bonds_angstrom": {"Hf78": 2.058, "Hf71": 2.117, "Hf51": 2.166, "Hf84": 2.442}, "iao_charge": -0.75, "O 1s shift, eV": {"HSE06": 0.67, "r²SCAN": 0.63, "PBEsol": 0.61}, "parts_of_PBEsol's_shift_eV": {"initial_state": 0.61, "final_state": 0.0}, "change_eV": {"HSE06": 0.89, "r²SCAN": 0.86, "PBEsol": 0.81}, "parts_of_PBEsol's_change_eV": {"initial_state": 0.89, "final_state": -0.08}}, {"atom": "O130", "which": "3.5 Å from the defect's centre", "place": "6.7 Å into the amorphous HfO₂ from interface 1", "bonds_angstrom": {"Hf86": 2.0, "Hf72": 2.029, "Hf93": 2.301}, "bond_angles_degrees": [94, 103, 131], "iao_charge": -0.75, "O 1s shift, eV": {"HSE06": 0.42, "r²SCAN": 0.39, "PBEsol": 0.33}, "parts_of_PBEsol's_shift_eV": {"initial_state": 0.36, "final_state": -0.03}, "change_eV": {"HSE06": 0.95, "r²SCAN": 0.88, "PBEsol": 0.83}, "parts_of_PBEsol's_change_eV": {"initial_state": 0.8, "final_state": 0.03}}, {"atom": "O104", "which": "2.3 Å from the defect's centre", "place": "6.1 Å into the amorphous HfO₂ from interface 2", "bonds_angstrom": {"Hf71": 2.126, "Hf88": 2.227, "Hf84": 2.297, "Hf72": 2.504, "Hf93": 2.794}, "iao_charge": -0.83, "O 1s shift, eV": {"HSE06": 0.49, "r²SCAN": 0.45, "PBEsol": 0.41}, "parts_of_PBEsol's_shift_eV": {"initial_state": 0.58, "final_state": -0.17}, "change_eV": {"HSE06": 0.48, "r²SCAN": 0.45, "PBEsol": 0.4}, "parts_of_PBEsol's_change_eV": {"initial_state": 0.52, "final_state": -0.12}}], "near_atoms_angstrom": {"O104": [1.58, -1.16, 1.16], "O186": [-2.04, -0.27, 1.0], "O110": [1.04, -1.48, -1.52], "Hf88": [2.31, 0.02, -0.59], "O168": [-1.16, 1.08, -1.95], "O179": [1.32, 1.72, 1.54], "O107": [-1.09, 2.35, 0.67], "Hf71": [0.66, 0.05, 2.64], "Hf52": [-2.51, -0.32, -1.08], "O100": [1.63, 1.87, -1.38], "Hf58": [-0.23, 2.74, -1.13], "O151": [-0.95, 1.33, 3.06], "O130": [0.04, -3.5, 0.54], "O185": [-0.11, -1.83, 3.1], "Hf65": [-2.75, 1.7, 1.61], "O95": [-1.96, -1.15, -2.85], "O176": [3.64, 0.49, 0.93], "O111": [2.66, 0.37, 3.28]}, "PBEsol's initial-state changes of the near atoms' lines, with no hole, eV": {"O104 1s": 0.52, "O186 1s": -0.25, "O110 1s": 0.55, "Hf88 4f": 0.73, "O168 1s": 0.4, "O179 1s": 0.43, "O107 1s": 0.29, "Hf71 4f": 0.1, "Hf52 4f": -0.11, "O100 1s": 0.42, "Hf58 4f": 0.21, "O151 1s": 0.13, "O130 1s": 0.8, "O185 1s": 0.37, "Hf65 4f": 0.07, "O95 1s": 0.34, "O176 1s": 0.17}}], "agreement_of_the_functionals_on_the_changes": {"margin": 0.1, "all methods": {"on_each_atom's_sign": {"agree": 4, "disagree": 0}, "on_each_pair's_order": {"agree": 4, "disagree": 0, "too_close_to_tell": 2}}, "r²SCAN against HSE06": {"on_each_atom's_sign": {"agree": 4, "disagree": 0}, "on_each_pair's_order": {"agree": 4, "disagree": 0, "too_close_to_tell": 2}, "mean_difference": -0.05, "mean_absolute_difference_as_percent_of_the_mean_size": 6.4, "mean_absolute_difference_in_changes_between_atoms_as_percent_of_their_mean_size": 10.8}, "PBEsol against HSE06": {"on_each_atom's_sign": {"agree": 4, "disagree": 0}, "on_each_pair's_order": {"agree": 4, "disagree": 0, "too_close_to_tell": 2}, "mean_difference": -0.102, "mean_absolute_difference_as_percent_of_the_mean_size": 13.1, "mean_absolute_difference_in_changes_between_atoms_as_percent_of_their_mean_size": 12.8}}, "median minutes for one hole on 32 CPUs, with each functional starting from the last one's orbitals": {"PBEsol": 3.2, "r²SCAN": 4.8, "HSE06": 32.3}, "run_times": ["single points of the ground state in VASP, in PBEsol, then r²SCAN, then HSE06, 2 runs (197 to 198 atoms): 2,528 to 3,165 s each on 32 vCPUs (AMD EPYC).", "single points with a core hole in VASP, in PBEsol, then r²SCAN, then HSE06, 14 runs (197 to 198 atoms): 1,576 to 5,006 s each on 32 vCPUs (AMD EPYC, Intel Xeon)."]}